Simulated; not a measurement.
{"reaction": "Ba(OEt)2 → Ba(OEt) + OEt", "what": "Loss of OEt from diethoxobarium as a radical, in the gas", "ligands": {"OEt": "ethoxo"}, "about": "Each species is calculated as one uncharged molecule in vacuum, in its lowest form found, whatever its form in a real solid, liquid or vapour. Molecules are chosen to fill series, and some have never been made.", "series": ["Loss of OEt from M(OEt)2 as a radical, in the gas", "Loss of X from BaX2 as a radical, in the gas"], "method": {"program": "The DFT code, in Gaussian basis sets, with all electrons and scalar relativity (X2C).", "structures": "Shapes, conformers and spins were searched with the learned potential OrbMol-v2. The lowest few of each spin were then relaxed in PBE0-D3(BJ), which also gave the harmonic vibrations. That used x2c-TZVPPall on C and H, and the energies' basis on other atoms.", "energies": "Single points on those structures, each with a search for lower electronic states, in x2c-TZVPPall (quadruple zeta from K on) with added diffuse functions, and with no counterpoise correction. Open shells are unrestricted, and so is a singlet where that lowers it. Each species has the spin that is lowest in ωB97M-V, which is the main method. ωB97M(2) is a double hybrid.", "CCSD(T)": "On restricted Hartree–Fock orbitals, in x2c-TZVPPall, plus MP2's change on going to x2c-QZVPPall with added diffuse functions. Hf to Hg instead have cc-pwCVTZ-PP and cc-pwCVQZ-PP, with core potentials. The valence is correlated, with any shells just under it, and the rest is frozen. It isn't extrapolated to a complete basis.", "thermal_terms": "An ideal gas at 1 bar, of rigid rotors with PBE0-D3(BJ)'s unscaled harmonic vibrations. The entropy of modes under about 100 cm⁻¹ is damped by Grimme's formula. Only one conformer counts, so entropies and free energies of floppy molecules are rough. All the methods share these terms, and the spin–orbit shift.", "charges_and_bond_orders": "Intrinsic charges and spin populations come from the DFT code's own form of intrinsic atomic orbitals, and bond orders are Wiberg–Mayer indices in similar orbitals.", "spin_orbit_coupling": "Its shift is that of self-consistent two-component PBE0, in a triple-zeta basis with spin–orbit core potentials on heavy atoms. A light degenerate radical has its first-order lowering instead, and a free F, Cl or Br atom has its hydride's shift plus that lowering (an atom's from the DFT code's built-in PBE atom)."}, "check_against_measurements": "This reaction counts as unchecked, as the check had too few cases like it. On 36 measured main-group bond enthalpies (nearly all to H, halogens or alkyls, and none of them to Ga or In), ωB97M-V is off by a mean of 10 kJ/mol (3.1%), and passes the marks that were set beforehand.", "check_of_the_search": "Of 139 random reactions that were searched again, with 2.5 times the effort and other random starts, 0 of 263 species and 2 of 32 saddles came out over 4 kJ/mol lower. The largest fall in a barrier was 41 kJ/mol (13%). The reaction enthalpies moved by a mean of 0.1 kJ/mol (0.04%). That leaves out 1 whose repeat hadn't ended.", "products_less_reactants": {"enthalpy_at_298_K_kJ_per_mol": {"ωB97M-V": 387.7, "PBE0-D3(BJ)": 364.0, "r²SCAN-D4": 368.2, "ωB97M(2)": 378.5, "CCSD(T)": 384.1}, "agreement": "The 5 values agree on its sign. They span 24 kJ/mol, or 6% of ωB97M-V's.", "its_parts_kJ_per_mol": {"ωB97M-V electronic energy": 398.0, "spin–orbit shift": 0.2, "PBE0-D3(BJ) zero-point energy": -10.2, "heating to 298 K": -0.4}, "PBE0-D3(BJ)_entropy_at_298_K_J_per_mol_K": 159, "ωB97M-V_Gibbs_energy_at_1_bar_kJ_per_mol": {"298 K": 340, "500 K": 305, "700 K": 269}, "D3(BJ)_dispersion's_part_of_PBE0's_value_kJ_per_mol": 4.1}, "the_broken_bond_in_PBE0-D3(BJ)": {"ligand": "OEt", "distances_Å": {"Ba–O": 2.253}, "bond_order": 0.33, "relaxed_force_constant_N_per_m": 175, "ligand's_intrinsic_charge_e": -0.97, "ligand's_Bader_charge_e": -0.79, "electronic_energy_to_part_the_unrelaxed_fragments_kJ_per_mol": 383, "their_relaxation_afterwards_kJ_per_mol": {"the rest": -4, "the ligand": -6}}, "ceilings_on_the_rate": {"method": "A rough ceiling, as no path was searched: the equilibrium constant, times the rate at which the two products would rejoin if every collision of hard spheres 5 Å across did so, and at most kT/h. A barrier to rejoining, a change of spin or the need to line up makes the real rate lower, perhaps by powers of ten. It's the forward rate alone, in the high-pressure limit, so a small molecule at a reactor's pressure can be far slower, and a surface far faster. The rates aren't checked against measurements, and an error of 10 kJ/mol changes one 8-fold at 300 °C. The methods share their entropies, whose error can be tenfold too, and isn't in the spread.", "200 °C": {"log10_of_the_rate_per_s": {"ωB97M-V": -24.4, "PBE0-D3(BJ)": -21.7, "r²SCAN-D4": -22.2, "ωB97M(2)": -23.3, "CCSD(T)": -24.0}, "spread_across_methods_in_powers_of_ten": 2.6, "in_ωB97M-V": {"set_by": "the products' parting", "ΔH_kJ_per_mol": 386, "log10_of_the_prefactor_of_exp(−ΔH/RT)_per_s": 18.3}}, "300 °C": {"log10_of_the_rate_per_s": {"ωB97M-V": -16.8, "PBE0-D3(BJ)": -14.6, "r²SCAN-D4": -15.0, "ωB97M(2)": -16.0, "CCSD(T)": -16.5}, "spread_across_methods_in_powers_of_ten": 2.2, "in_ωB97M-V": {"set_by": "the products' parting", "ΔH_kJ_per_mol": 385, "log10_of_the_prefactor_of_exp(−ΔH/RT)_per_s": 18.3}}, "400 °C": {"log10_of_the_rate_per_s": {"ωB97M-V": -11.5, "PBE0-D3(BJ)": -9.7, "r²SCAN-D4": -10.0, "ωB97M(2)": -10.8, "CCSD(T)": -11.2}, "spread_across_methods_in_powers_of_ten": 1.8, "in_ωB97M-V": {"set_by": "the products' parting", "ΔH_kJ_per_mol": 384, "log10_of_the_prefactor_of_exp(−ΔH/RT)_per_s": 18.3}}}, "species": [{"species": "Ba(OEt)2", "name": "diethoxobarium", "formula": "C4H10BaO2", "spin": "singlet", "starts_relaxed": {"by the learned potential": 32, "by DFT, until clearly higher": 3}, "in_PBE0-D3(BJ)": {"bonds_to_the_centre": [{"ligand": "OEt", "count": 2, "distances_Å": {"Ba–O": 2.253}, "bond_order": 0.33, "relaxed_force_constant_N_per_m": 175, "ligand's_intrinsic_charge_e": -0.97}], "angles_degrees": {"O–Ba–O": [119]}, "centre's_charge_e": {"intrinsic": 1.95, "Bader": 1.58}, "dipole_moment_D": 5.55, "highest_filled_level_eV": -6.12, "orbital_gap_eV": 5.01, "zero_point_energy_kJ_per_mol": 360.0, "entropy_at_298_K_J_per_mol_K": 455, "strongest_harmonic_infrared_bands_[cm⁻¹,km/mol]": [[322, 196], [1171, 413], [1193, 240], [2932, 362], [3107, 198]], "atoms_Å": "Ba 0.000 0.000 0.000; C 4.094 0.636 0.939; C 3.573 -0.507 0.084; O 2.194 -0.513 -0.005; H 3.778 1.596 0.524; H 3.697 0.563 1.955; H 5.186 0.628 0.997; H 3.940 -1.458 0.507; H 4.029 -0.431 -0.918; C 0.576 3.917 1.512; C -0.668 3.462 0.766; O -0.628 2.117 0.447; H 1.469 3.739 0.908; H 0.531 4.984 1.752; H 0.686 3.360 2.446; H -0.775 4.076 -0.143; H -1.552 3.690 1.386"}}, {"species": "Ba(OEt)", "name": "ethoxobarium", "formula": "C2H5BaO", "spin": "doublet", "⟨S²⟩_in_ωB97M-V": 0.75, "starts_relaxed": {"by the learned potential": 24, "by DFT, until clearly higher": 1}, "in_PBE0-D3(BJ)": {"bonds_to_the_centre": [{"ligand": "OEt", "count": 1, "distances_Å": {"Ba–O": 2.183}, "bond_order": 0.36, "relaxed_force_constant_N_per_m": 226, "ligand's_intrinsic_charge_e": -1.0}], "centre's_charge_e": {"intrinsic": 0.99, "Bader": 0.77}, "centre's_intrinsic_spin_population": 0.98, "dipole_moment_D": 1.32, "highest_filled_level_eV": -3.2, "orbital_gap_eV": 1.8, "zero_point_energy_kJ_per_mol": 180.7, "entropy_at_298_K_J_per_mol_K": 335, "strongest_harmonic_infrared_bands_[cm⁻¹,km/mol]": [[1098, 39], [1171, 379], [1398, 53], [2968, 122], [3115, 76]], "atoms_Å": "Ba 0.000 0.000 0.000; C -4.138 1.361 -0.163; C -2.882 2.095 0.268; O -1.750 1.292 0.170; H -4.298 0.479 0.460; H -5.018 2.005 -0.080; H -4.050 1.032 -1.201; H -2.762 2.996 -0.351; H -3.009 2.446 1.303"}}, {"species": "OEt", "name": "ethoxyl radical", "formula": "C2H5O", "smiles": "CC[O]", "spin": "doublet", "⟨S²⟩_in_ωB97M-V": 0.754}], "run_times": ["search over shapes, conformers and spins, with the learned potential OrbMol-v2, 3 runs (8 to 17 atoms): 22 to 73 s each on 4 vCPUs (AMD EPYC).", "PBE0-D3(BJ) relaxations and vibrations, in the DFT code (17 atoms): 303 s on 8 vCPUs (AMD EPYC).", "single points in four functionals, with PBE0's charges and bond orders, in the DFT code (17 atoms): 140 s on 8 vCPUs (AMD EPYC).", "PBE0-D3(BJ) relaxations and vibrations, in the DFT code, 2 runs (8 to 9 atoms): 45 to 304 s each on 4 vCPUs (AMD EPYC).", "single points in four functionals, with PBE0's charges and bond orders, in the DFT code, 2 runs (8 to 9 atoms): 31 to 244 s each on 4 vCPUs (AMD EPYC).", "PBE0 single points without and with spin–orbit coupling, in the DFT code (17 atoms): 10 s on 8 vCPUs (AMD EPYC).", "CCSD(T) in a triple-zeta basis, and MP2 in a quadruple-zeta one, in the DFT code, 2 runs (9 to 17 atoms): 208 to 417 s each on 16 vCPUs (AMD EPYC).", "PBE0 single points without and with spin–orbit coupling, in the DFT code, 2 runs (8 to 9 atoms): 19 to 53 s each on 4 vCPUs (AMD EPYC).", "CCSD(T) in a triple-zeta basis, and MP2 in a quadruple-zeta one, in the DFT code (8 atoms): 27 s on 8 vCPUs (AMD EPYC).", "PBE0-D3(BJ) single points of the two unrelaxed fragments, in the DFT code (9 atoms): 22 s on 4 vCPUs (AMD EPYC)."]}